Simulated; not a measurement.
{"formula": "Fe4Zn", "space_group": "I4/m", "property": "magnetic ground state among collinear orders", "method": {"name": "r²SCAN", "program": "dft", "known_error": "On metals of V to Ni other than oxides and halides in our tests, it told rightly whether a magnet has a net moment or is an antiferromagnet in 82 of 96, made strong magnets' net moments 14% too large on average, and gave moments to 13 of 22 that have no magnetic order. Its competing phases and elements may have used any of our builds. Put on one zero, their energies agreed within 0.13 meV per atom in nine of ten, but about one magnetic run in fifty ended in another state."}, "notes": ["The moments are spins alone, and a site's is that within a sphere whose radius is about 0.4 of its atom's shortest bond.", "Moments that are too large can reverse the polarisation's sign, as they do in iron.", "r²SCAN puts the magnetic metals Cr, Fe and Co too low in energy beside many of their compounds, so one that has been made can seem unstable, most of all where that element is among its competing phases.", "In our tests r²SCAN made most magnetic metals' net moments too large, a few by over half. A weak moment can be several times too large, and even a large one may not be real."], "caution": "Some of these results are doubtful; see the notes after them.", "values": {"magnetic_order": "ferromagnetic", "kind_of_order_is_decided_in_this_method": true, "net_moment_μB_per_formula_unit": 10.64, "magnetisation_T": 2.04, "site_moments_μB": {"Fe": 2.82, "Zn": -0.09}, "spin_polarisation_at_fermi_level_percent": -48, "list_of_orders": [{"order": "parallel spins", "energy_meV_per_magnetic_atom": 0}, {"order": "spins opposed in none of the Fe–Fe pairs at 2.48 Å, half at 2.52 Å and none at 2.79 Å", "energy_meV_per_magnetic_atom": 102}, {"order": "spins opposed in none of the Fe–Fe pairs at 2.48 Å, all at 2.52 Å and none at 2.79 Å", "energy_meV_per_magnetic_atom": 141}, {"order": "spins opposed in half of the Fe–Fe pairs at 2.48 Å, half at 2.52 Å and none at 2.79 Å", "energy_meV_per_magnetic_atom": 203}, {"order": "spins opposed in all of the Fe–Fe pairs at 2.48 Å, none at 2.52 Å and none at 2.79 Å", "energy_meV_per_magnetic_atom": 339}]}, "structure": {"cell": {"a": 6.367, "c": 2.995}, "sites": [["Fe", "8h", 0.1944, 0.399, 0], ["Zn", "2a", 0, 0, 0]], "relaxed_in": "r²SCAN", "starting_structure": "a calculated one from the Alexandria database"}, "ground_state": {"method": "r²SCAN", "program": "dft", "energy_above_hull_meV_per_atom": 31}, "notes_on_the_results": {"notes": ["By their coarse meshes of k-points, the list's energies can be several meV off.", "The polarisation is averaged over about 0.1 eV, and is negative since it favours the minority spin.", "The crystal's relaxation moved far from the starting structure.", "This is the lowest state found from 16 collinear starts. The list's distances and energies, per Fe, are from rougher runs with fewer k-points, on the structure relaxed from parallel spins. With the two compared states relaxed and with the full k-points, the best other state lies 87 meV per Fe higher. The list leaves out further states, from +219 up."]}}